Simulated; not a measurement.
{"what": "The passage of one Cl atom through graphene with a four-atom hole (one C and its three neighbours).", "series": ["Non-metal atoms through graphene with a four-atom hole (one C and its three neighbours) (the atom changes)", "Cl atoms through openings in graphene (the opening changes)"], "method": "Plane-wave PAW DFT in VASP 6.6.1, with Gaussian smearing of 0.05 eV, and a correction of the energy for the cell's dipole. Structures, and every value that names no other method, are from r²SCAN+rVV10 on a shifted 2×2 k-mesh, at its own lattice constant. Structures, paths and vibrations are on quicker settings (450 eV, coarser grids and softer datasets), and the values under energies are single points at 500 eV. At each minimum and top the next lower total moment was tried too. So was the next higher, if the free guest and the empty sheet have that much, if moments were opposed, or if the gap for turning a spin was under 1.2 eV. Where a low-lying state had two or more unpaired electrons on separate atoms, one start with those opposed was tried as well. The values of HSE06+D3(BJ), rev-vdW-DF2, RPBE+D3(0) are single points at those structures, from r²SCAN+rVV10's lowest spin state and any of another total within 0.4 eV, and not their own minima or saddles. D3 is added by the library dftd3, with no three-body term. Each value under energies includes the change that r²SCAN+rVV10 gave on a shifted 4×4 k-mesh. The periodic cell is neutral, with one guest, and the sheet free-standing, with no substrate or field. Spin is collinear, with no spin–orbit coupling. Energies are static, with no zero-point or thermal terms, except where they say so.", "search": "The learned potential PET-MAD-S 1.6 proposed the structures: it dropped the atom on up to ten spots of each face (or of one, where they're alike) and put it at 16 random places in the sheet, all within 3.1 Å of the defect's middle, and relaxed 2 ways through, of which 1 had its minima relaxed in DFT. The minima and tops given here were then relaxed in r²SCAN+rVV10, with every atom free and the cell fixed, by our own optimiser. A hop's images were roughly relaxed across it, each with a spring to its proposed place, and its saddle was then converged with no spring. A saddle's order was tested only in the guest's own vibrations. The atom was also dropped into the widest channel in r²SCAN+rVV10 itself, and straight over the potential's best landing if that lay within the sheet and no other drop had reached it. The potential disfavours an unbonded atom, so DFT also tried it in the widest straight channel, which promised no lower way. The path is the lowest over all those hops, which may be joined through copies by symmetry. Hops that looked far lower than the highest weren't climbed. No path was tried on which the atom stays behind in place of one of the sheet's, or carries one away, so a lower route may exist.", "lab_check": "This kind missed its only measured barrier: r²SCAN+rVV10 gives 4.2 eV for H through flat graphene, four times the 1.0 eV that one lab infers for it (Sun et al., arXiv:1912.09220), perhaps of another process. H's binding to graphene is within 3% of a value inferred from its lifetime on graphite, and Si's bond in graphene's vacancy within 4% of its imaged length. Six of seven observed sites or moments are right. The exception is H on h-BN, which is seen on B in a thin film, and here rests unbonded. Nothing is checked for the chalcogenides, or for a barrier at a defect.", "known_errors": "The search can miss a lower path or minimum. Two random cases that were searched again, harder and from another seed, gave the same within 1 meV, which is too few to say how often. The cell's size is still untested for atoms. The other functionals are at the main one's lattice constant, so part of their spread is strain. In graphene and h-BN, RPBE gains about 0.8 eV for each Å by which the sheet's bonds lengthen in all, which can be most of a low barrier, and rev-vdW-DF2 a third of that. ", "definitions": "A minimum counts if the guest has pulled none of the sheet's atoms from its place and lies within 3.9 Å of the defect's axis, or else only where no other was found. A landing is the lowest such one that an atom dropped from that side relaxed into, which can lie within the sheet, or any lower one on the paths at over 0.5 Å from the middle on that side, if the way from there has the same top. A barrier is the path's top over that landing, so it leaves out the energy to get away again afterwards. The binding energy is the free atom's and the empty sheet's, less that of the deepest minimum that counts, which needn't lie on the path. A height is over the sheet's middle plane, as that lies about the atom. ", "doubts": ["Some of these results are doubtful; see the notes after them."], "empty_sheet": {"cell": "C68", "lattice_constant_A": 2.456, "faces_are_alike": true, "widest_straight_channel_radius_to_the_nuclei_A": 2.25, "buckling_A": 0.0, "cell_moment_muB": {"r²SCAN+rVV10": 1.0, "HSE06+D3(BJ)": 1.0, "rev-vdW-DF2": 0.01, "RPBE+D3(0)": 0.01}, "about_the_moments": "On the finer k-mesh r²SCAN+rVV10 gives the cell 1.22 μB, so these moments come partly from the coarser one.", "about": "It was relaxed from the lowest form that an earlier search, in our DFT code, had found from starts near the plain cut. One whose atoms have hopped to other sites could be lower.", "largest_move_as_the_opening_relaxed_A": 0.43}, "free_atom_moment_muB": {"r²SCAN+rVV10": 1.0, "HSE06+D3(BJ)": 1.0, "rev-vdW-DF2": 1.0, "RPBE+D3(0)": 1.0}, "outcome": "In r²SCAN+rVV10 the top lies 1.0 eV under the free atom, so the barrier and any rate are only those of moving between two bound sites, and not of getting free.", "energies": {"barrier_from_above_eV": {"r²SCAN+rVV10": 0.67, "HSE06+D3(BJ)": 0.74, "rev-vdW-DF2": 0.89, "RPBE+D3(0)": 1.12}, "binding_energy_eV": {"r²SCAN+rVV10": 1.69, "HSE06+D3(BJ)": 1.73, "rev-vdW-DF2": 1.79, "RPBE+D3(0)": 1.54}, "top_over_the_free_atom_eV": {"r²SCAN+rVV10": -1.03, "HSE06+D3(BJ)": -0.99, "rev-vdW-DF2": -0.9, "RPBE+D3(0)": -0.42}, "deepest_minimum_over_half_a_molecule_of_Cl₂_eV": {"r²SCAN+rVV10": -0.4, "HSE06+D3(BJ)": -0.41, "rev-vdW-DF2": -0.37, "RPBE+D3(0)": -0.24}, "top_over_half_a_molecule_of_Cl₂_eV": {"r²SCAN+rVV10": 0.26, "HSE06+D3(BJ)": 0.33, "rev-vdW-DF2": 0.52, "RPBE+D3(0)": 0.88}, "deepest_minimum_over_an_adatom_on_the_perfect_sheet_eV": {"r²SCAN+rVV10": -0.81, "HSE06+D3(BJ)": -1.05, "rev-vdW-DF2": -0.72, "RPBE+D3(0)": -0.54}, "top_over_an_adatom_on_the_perfect_sheet_eV": {"r²SCAN+rVV10": -0.14, "HSE06+D3(BJ)": -0.31, "rev-vdW-DF2": 0.16, "RPBE+D3(0)": 0.58}}, "agreement": {"barrier_from_above": "The 4 functionals span 0.45 eV (67% of r²SCAN+rVV10's value), and agree on the sign.", "binding_energy": "The 4 functionals span 0.25 eV (15% of r²SCAN+rVV10's value), and agree on the sign.", "top_over_the_free_atom": "The 4 functionals span 0.61 eV (59% of r²SCAN+rVV10's value), and agree on the sign."}, "the_guest's_vibrations_per_cm": {"about": "Harmonic, and negative where imaginary. The sheet is held still, so the top's lowest, which is taken as the one along the path, can be real. Those under about 100, or 200 for H, are within the noise.", "at_the_landing_from_above": [120, 155, 308], "at_the_top": [-180, 175, 382]}, "what_zero_point_energy_would_add_to_the_barrier_eV": 0.0, "rates": {"about": "Passages a second of an atom at the upper landing, by harmonic transition-state theory with no tunnelling: the prefactor times exp(−barrier/kT). The prefactor has only the guest's own vibrations and zero-point energy, with the sheet held still and soft or imaginary modes taken as at least 50 cm⁻¹, so it's rough, by a factor of ten or more. It leaves out getting away on the far side, and the atom's leaving, pairing or etching the sheet by easier ways.", "at_25_C": {"log10_of_the_prefactor_per_s": 12.4, "log10_of_the_rate_per_s": {"r²SCAN+rVV10": 1.1, "HSE06+D3(BJ)": -0.1, "rev-vdW-DF2": -2.7, "RPBE+D3(0)": -6.5}, "spread_in_decades": 7.6}, "at_400_C": {"log10_of_the_prefactor_per_s": 12.4, "log10_of_the_rate_per_s": {"r²SCAN+rVV10": 7.4, "HSE06+D3(BJ)": 6.9, "rev-vdW-DF2": 5.7, "RPBE+D3(0)": 4.0}, "spread_in_decades": 3.4}}, "landing_from_above": {"height_A": 2.04, "nearest_neighbours_A": {"C": [1.86]}, "moment_in_the_guest's_paw_sphere_muB": 0.0, "guest_bader_charge_e": -0.24, "largest_move_of_a_sheet_atom_A": 0.35, "cell_moment_muB": 0}, "top_of_the_path": {"height_A": 1.26, "nearest_neighbours_A": {"C": [1.76]}, "moment_in_the_guest's_paw_sphere_muB": 0.06, "guest_bader_charge_e": -0.1, "largest_move_of_a_sheet_atom_A": 0.61, "sheet_bonds_opened": ["C–C from 1.74 to 2.64 Å"], "cell_moment_muB": {"r²SCAN+rVV10": 0.96, "HSE06+D3(BJ)": 1.0, "rev-vdW-DF2": 0.22, "RPBE+D3(0)": 0.19}, "about_the_moments": "On the finer k-mesh r²SCAN+rVV10 gives the cell 0.5 μB, so these moments come partly from the coarser one.", "energy_of_deforming_the_sheet_alone_eV": 1.75}, "held_in_the_widest_channel": {"about": "In r²SCAN+rVV10 on the quicker settings, with the atom held at the height at which that is narrowest, and all else roughly relaxed on a spring. It needn't be a minimum or a saddle.", "over_the_free_atom_eV": 1.77}, "path": {"about": "From above to below, in r²SCAN+rVV10 on the quicker settings and the coarser mesh. Energies count from the landing from above, and the images' include the smearing's entropy. Images are only roughly relaxed, on springs, and can lie a few per cent over a saddle. Of two humps in a hop that mirror each other only one was climbed.", "steps": [{"minimum_eV": 0.0, "height_A": 2.04, "nearest_neighbours_A": {"C": [1.86]}}, {"hop": "climbed", "top_eV": 0.74, "images_height_A": [2.04, 1.98, 1.85, 1.6, 1.26, 1.09, 0.84], "images_eV": [0.0, 0.09, 0.31, 0.59, 0.74, 0.23, 0.12], "images_cell_moment_muB": [0.0, 0.0, 0.0, 0.0, 0.0, 0.0, 0.0]}, {"minimum_eV": 0.12, "height_A": 0.84, "nearest_neighbours_A": {"C": [1.74, 1.74]}}, {"hop": "climbed", "top_eV": 0.35, "images_height_A": [0.84, 0.46, 0.0, -0.46, -0.84], "images_eV": [0.12, 0.24, 0.35, 0.24, 0.12], "images_cell_moment_muB": [0.0, 0.0, 0.0, 0.0, 0.0]}, {"minimum_eV": 0.12, "height_A": -0.84, "nearest_neighbours_A": {"C": [1.74, 1.74]}}, {"hop": "a copy of another by symmetry", "top_eV": 0.74, "images_height_A": [-0.84, -1.09, -1.26, -1.6, -1.85, -1.98, -2.04], "images_eV": [0.12, 0.23, 0.74, 0.59, 0.31, 0.09, 0.0], "images_cell_moment_muB": [0.0, 0.0, 0.0, 0.0, 0.0, 0.0, 0.0]}, {"minimum_eV": 0.0, "height_A": -2.04, "nearest_neighbours_A": {"C": [1.86]}}], "crosses_this_far_from_the_axis_A": 1.0}, "structures": {"about": "Cartesian positions in Å, from r²SCAN+rVV10, of the guest and then of 24 of the sheet's atoms about its way.", "cell": [[14.737, 0.0, 0.0], [-7.368, 12.762, 0.0], [0.0, 0.0, 14.0]], "empty": ["C -0.87 2.08 0.00", "C -2.41 4.20 0.00", "C -1.16 3.49 0.00", "C 1.37 -1.79 0.00", "C 2.45 -2.76 0.00", "C 2.23 -0.29 0.00", "C 3.61 -0.74 0.00", "C 0.87 2.08 0.00", "C 2.08 1.20 0.00", "C 0.00 4.28 0.00", "C 1.16 3.50 0.00", "C 3.71 -2.14 0.00", "C 3.50 2.02 0.00", "C 2.41 4.20 0.00", "C 3.61 3.47 0.00", "C -3.61 -0.74 0.00", "C -2.45 -2.76 0.00", "C -2.24 -0.29 0.00", "C -3.50 2.02 0.00", "C -2.09 1.21 0.00", "C -3.61 3.47 0.00", "C 0.00 -4.04 0.00", "C -1.37 -1.79 0.00", "C 0.00 -2.41 0.00"], "landing_from_above": ["Cl 0.72 1.80 2.18", "C -0.97 2.09 0.00", "C -2.42 4.21 -0.04", "C -1.18 3.49 -0.02", "C 1.37 -1.80 -0.01", "C 2.45 -2.75 -0.04", "C 2.27 -0.27 -0.02", "C 3.64 -0.75 -0.06", "C 0.88 2.05 0.35", "C 2.18 1.18 0.02", "C 0.01 4.27 0.02", "C 1.17 3.53 0.13", "C 3.72 -2.15 -0.06", "C 3.52 2.01 0.02", "C 2.41 4.21 0.09", "C 3.62 3.47 0.07", "C -3.62 -0.74 0.00", "C -2.44 -2.75 0.02", "C -2.25 -0.29 0.01", "C -3.52 2.02 0.00", "C -2.14 1.21 0.01", "C -3.62 3.47 -0.02", "C 0.00 -4.04 0.01", "C -1.37 -1.79 0.02", "C 0.00 -2.40 0.01"], "top_of_the_path": ["Cl 0.09 1.21 1.36", "C -1.29 2.10 -0.02", "C -2.47 4.23 0.03", "C -1.24 3.49 0.10", "C 1.40 -1.76 0.04", "C 2.46 -2.74 0.01", "C 2.36 -0.27 0.05", "C 3.68 -0.76 -0.03", "C 1.31 2.06 0.42", "C 2.39 1.23 0.11", "C 0.00 4.19 0.23", "C 1.24 3.47 0.28", "C 3.74 -2.16 -0.02", "C 3.64 2.03 -0.03", "C 2.46 4.21 0.11", "C 3.67 3.48 0.02", "C -3.68 -0.76 -0.07", "C -2.46 -2.74 0.00", "C -2.36 -0.26 -0.06", "C -3.65 2.04 -0.10", "C -2.38 1.23 -0.07", "C -3.67 3.49 -0.06", "C 0.00 -4.01 0.00", "C -1.38 -1.78 -0.01", "C 0.00 -2.37 0.01"]}, "notes_on_the_results": {"doubts": ["At the top of the path the final single point has a moment of 1.0 μB, and the search had 0.0, so the structure may not be that state's own."]}, "run_times": ["r²SCAN+rVV10 relaxations of the perfect sheet's unit in VASP, at eight lattice constants (2 atoms): 292 s on 8 vCPUs (AMD EPYC).", "r²SCAN+rVV10 relaxation in VASP, with any trials of other spin states, 8 runs (68 to 69 atoms): 2,401 to 22,062 s each on 16 vCPUs (AMD EPYC, Intel Xeon).", "a search for resting places and paths, by the learned potential PET-MAD-S 1.6 (69 atoms): 423 s on 8 vCPUs (AMD EPYC).", "r²SCAN+rVV10 relaxation of one image across its path, in VASP, 12 runs (69 atoms): 647 to 5,398 s each on 16 vCPUs (AMD EPYC, Intel Xeon).", "r²SCAN+rVV10 search for a saddle in VASP, which didn't settle (69 atoms): 26,264 s on 16 vCPUs (AMD EPYC).", "r²SCAN+rVV10 search for a saddle in VASP, with the guest's vibrations and any trials of other spin states there, 2 runs (69 atoms): 4,951 to 8,053 s each on 16 vCPUs (AMD EPYC, Intel Xeon).", "single points in VASP, with any trials of other spin states, by r²SCAN+rVV10, rev-vdW-DF2, RPBE+D3(0), 3 runs (68 to 69 atoms): 5,363 to 12,376 s each on 16 vCPUs (AMD EPYC).", "single points in VASP, with any trials of other spin states, by r²SCAN+rVV10, HSE06+D3(BJ), 3 runs (68 to 69 atoms): 5,089 to 8,887 s each on 32 vCPUs (AMD EPYC, Intel Xeon).", "single points in VASP, with any trials of other spin states, by r²SCAN+rVV10 (68 atoms): 3,523 s on 16 vCPUs (AMD EPYC).", "the guest's vibrations by finite differences, in r²SCAN+rVV10, in VASP (69 atoms): 846 s on 16 vCPUs (AMD EPYC).", "single points in VASP, with any trials of other spin states, by r²SCAN+rVV10, rev-vdW-DF2, RPBE+D3(0), 2 runs (1 to 2 atoms): 192 to 544 s each on 8 vCPUs (AMD EPYC).", "single points in VASP, with any trials of other spin states, by r²SCAN+rVV10, HSE06+D3(BJ), 2 runs (1 to 2 atoms): 138 to 360 s each on 8 vCPUs (AMD EPYC, Intel Xeon).", "single points in VASP, with any trials of other spin states, by r²SCAN+rVV10 (1 atoms): 139 s on 8 vCPUs (AMD EPYC).", "r²SCAN+rVV10 relaxation in VASP, with any trials of other spin states (2 atoms): 203 s on 8 vCPUs (Intel Xeon)."]}